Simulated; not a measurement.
{"material": "amorphous SiO₂/largely crystalline HfO₂ with an oxide layer of 75% Mo and 25% Dy", "family": "dipole layers between amorphous silica and largely crystalline hafnia", "design": {"dopant": "Mo", "codopant": "Dy", "share": 25}, "added_cations_1e14_per_cm2": {"Dy": 1.81, "Mo": 5.44}, "method": "Learned potentials made this structure. NEP89 quenched the two films, and PET-MAD relaxed them, and then, with every mass set to 25 u, melted the middle of the stack at 5000 K, held it at 3200 K for 4.5 ps, cooled it to 1400 K in 9 ps and then to 100 K, and relaxed it. r²SCAN in our DFT code at 500 eV (PAW, Γ point, dipole correction) then relaxed it for up to 12 steps, towards 0.12 eV/Å. Atoms tagged 0 stayed where the potentials put them, and those tagged 2 moved as one body. The undoped stacks' and crystalline oxides' values were calculated beforehand in our DFT code, with the same PAW files. A threshold shift is the vacuum step of a blank, which is the same stack with a layer of HfO₂, less this stack's. The learned potential is poor for open 4f shells, so it melted Y in place of Dy, and only the DFT relaxation tells the two apart. There Dy is trivalent, with its 4f electrons held in the core, so their levels are left out of the gap.", "check_against_measurements": {"summary": "This method missed its check against measured shifts twice. At first, against the stack with no layer, only three of La, Al, Y, Mg and Sc had the right sign, where four were asked. The blank was brought in after that, and Ti, Ta, Sr and three lanthanides were tried, the last with Y standing in for them in the melt. Differences between layers were then 0.32 V off (root mean square), where 0.25 was allowed and predicting no change gives 0.44. Against the blank, ten of the 11 shifts were too negative, and two of the three measured as positive weren't reproduced. The most negative shift was about twice the largest reported for it, and for the four new elements with negative measured shifts, differences were no better than predicting none. So the check supports a large change's direction, and not its size. Most measured doses are unknown, and two values are inferred from abstracts. The other elements, and the gap, thickness and energy, are unchecked.", "properties": {"threshold shift": {"bar": "missed, with differences between layers 0.32 V off, where 0.25 was allowed and predicting no change gives 0.44, and two of three measured positive shifts not reproduced", "least_change_taken_as_resolved": "0.75 V"}}}, "limits": "There is no silicon channel, gate metal or fixed charge, and the layer was put at the interface by hand. The potentials have no explicit long-range electrostatics. PET-MAD's energies favour large dipoles more than r²SCAN's do, so it probably exaggerates differences between layers. The slab's free faces can set its gap. The melt's height is fixed by an assumed volume for each oxide, which the added thickness mostly repeats.", "caution": "Some of these results are doubtful; see the notes after them.", "zero_of_the_shifts": "The blank only adds HfO₂ to HfO₂, which should shift nothing, yet its vacuum step lies 0.26 ± 0.05 V from that of the stack with no layer, for an unknown cause. So the zero of these shifts is unsure by about that much, and those from the blank were mostly more negative than the measured ones. This layer's mean shift is negative from the blank and positive from the stack with no layer, so the calculation doesn't show which way it moves a threshold.", "cells": 123, "threshold_shift_V": {"mean": -0.153, "standard_error": 0.077}, "added_thickness_angstrom": {"mean": 4.012, "standard_error": 0.028}, "slab_gap_r2SCAN_plus_HSE06_opening_eV": {"mean": 3.163, "standard_error": 0.057}, "energy_per_cation_from_crystalline_oxide_eV": {"mean": -0.241, "standard_error": 0.035}, "single_cells_shifts_V": [0.47, 0.66, -0.96, -0.83, -0.21, 0.07, -0.39, 0.06, 1.13, -0.49, -1.4, 0.37, 1.52, 0.37, 0.46, -1.2, -0.68, -0.47, 0.94, -1.63, -0.28, -0.81, -0.37, 0.27, -0.06, 0.12, -0.22, -1.48, -0.75, -0.74, -0.52, 1.38, -0.06, -0.97, 0.29, -0.12, 0.4, 0.19, 0.92, -0.49, -0.42, -0.2, 0.84, 0.27, 0.55, 2.31, -0.28, -2.33, -0.05, 0.3, 0.88, -1.41, 0.24, -0.43, -0.44, -0.41, -0.58, -1.58, -1.56, -0.35, -0.06, -0.73, 0.29, 0.3, -0.65, -0.77, 0.35, 0.54, -1.04, 0.95, 1.89, -0.46, -0.88, -1.6, -1.31, 1.04, -1.72, -0.49, 0.74, -0.08, 0.23, -1.55, -1.34, 0.35, 0.47, 1.06, 0.27, 0.56, -0.37, 0.69, 0.52, 0.4, -0.32, 0.65, -1.57, 0.05, -1.02, -1.65, -0.52, 0.03, 0.62, -0.07, 1.85, 1.34, 0.74, 0.22, -0.05, -1.3, -0.44, -1.14, 1.26, 0.02, -0.19, 0.07, -1.33, -1.14, -1.38, -0.22, -0.55, 0.23, 0.14, -0.33, -0.17], "report": "Means over 123 cells, each ± its standard error. Learned potentials melted, quenched and relaxed them, and r²SCAN relaxed their middles further.\nLeft out: 3 because the gap was under 0.2 eV; 2 because an atom of the melt reached an outer face.\nThreshold shift from the blank: −0.15 ± 0.08 V. Single cells scatter by 0.86 V, with quartiles of −0.71, −0.12 and +0.37 V.\nThat is a dipole of −0.06 ± 0.03 D for each added cation, counted positive where the hafnia's side is positive.\nFrom the stack with no layer, the shift would be +0.10 ± 0.08 V. The check against measurements didn't settle which zero is better. The two zeros give opposite signs here.\nFormal ionic charges on the same atoms, with no electronic screening, would give +1.62 ± 0.52 V from the blank.\nIn 4 of the cells, HSE06 at fixed atoms moves the shift by −0.05 ± 0.02 V. That isn't included.\nMeasured with Dy alone, in other stacks: about −0.25 V from a 1 nm cap, of which an unknown share reached the interface (Van Elshocht et al., Journal of Vacuum Science and Technology B 27, 209, 2009).\nNo measured shift was compared for Mo.\nDy: effective coordination number 5.4, with Dy–O bonds of 2.26 Å. Of its oxygens, 26% also bind Si and 41% Hf. Its depths have a standard deviation of 2.3 Å.\nMo: effective coordination number 4.0, with Mo–O bonds of 1.79 Å. Of its oxygens, 14% also bind Si and 45% Hf. Its depths have a standard deviation of 1.8 Å.\nAgainst the stack with no layer, Si–O–Si bridges change by +1.0 ± 0.2 a cell, and oxygens on just one Si by −1.8 ± 0.3. Against the blank, whose HfO₂ itself opens about two bridges, they change by +3.0 ± 0.2 and −5.9 ± 0.3.\nCells with an O–O bond: 1.\nThickness added to the stack with no layer: +4.01 ± 0.03 Å. The melt was held 3.82 Å taller, by an assumed 52.6 Å³ for each added cation with its oxygen, so this thickness mostly repeats an input.\nGap of the whole slab: 3.16 ± 0.06 eV, against 5.09 in the blank. It is r²SCAN's mean of 2.09 eV, plus the 1.07 eV that HSE06 adds in 4 of the cells.\nIn r²SCAN the highest filled state lies 94% on O, with 38% in the two unmelted outer layers. In r²SCAN the lowest empty state lies 59% on Mo, 38% on O, with 0% in the two unmelted outer layers. A state's shares are as our DFT code divides it among the atoms, and another division would give other shares.\nEnergy to take in a cation from Dy₂O₃ (space group 206, relaxed in r²SCAN in VASP) and MoO₃ (space group 52, relaxed in r²SCAN in VASP): −0.24 ± 0.04 eV. It includes what the fast quench leaves in the glass.\nThe learned potential is poor for open 4f shells, so it melted Y in place of Dy, and only the DFT relaxation tells the two apart. There Dy is trivalent, with its 4f electrons held in the core, so their levels are left out of the gap.\nr²SCAN's root mean square force on the melted atoms was 0.21 eV/Å before it relaxed them. The largest force left in a cell has a median of 0.11 eV/Å, and is at most 2.30.", "notes_on_the_results": {"known_limit": "Where our DFT code holds a lanthanide's 4f shell in the core, it uses pslibrary's PAW files with an added f projector. That projector was set by agreement with VASP, so a repeat in VASP isn't wholly independent. "}, "run_times": ["melt and quench of 2 cells with the learned potential PET-MAD, 64 runs (173 atoms): 3,286 to 8,444 s each on 4 vCPUs (AMD EPYC, Intel Xeon).", "r²SCAN relaxation in our DFT code, 126 runs (173 atoms): 131 to 970 s each on 16 vCPUs (AMD EPYC, Intel Xeon).", "HSE06 single point in our DFT code, 4 runs (173 atoms): 811 to 1,374 s each on 16 vCPUs (AMD EPYC, Intel Xeon)."]}